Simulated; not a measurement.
{"formula": "Pd4Cu3Al", "space_group": "I4/mmm", "property": "plasma frequency and Fermi velocity", "method": {"name": "r²SCAN", "program": "The DFT code and BoltzTraP2 26.3.1", "known_error": "In our tests on 28 metals, its plasma frequencies missed the measured ones by 13% in the median and were mostly too high, most of all in the magnets Fe and FeSn, at 1.7 and 2.6 times the measured."}, "notes": ["BoltzTraP2 interpolated the bands from 525 irreducible k-points. The sums over the Fermi surface are at 300 K, without spin–orbit coupling. The plasma frequency is Drude's, unscreened. All electrons are taken to have one mean free path λ, which isn't calculated. Correlations that make electrons heavier are left out."], "structure": {"cell": {"a": 4.232, "c": 11.912}, "sites": [["Pd", "8g", 0, 0.5, 0.1237], ["Cu", "2a", 0, 0, 0], ["Cu", "4e", 0, 0, 0.2484], ["Al", "2b", 0, 0, 0.5]], "relaxed_in": "r²SCAN", "starting_structure": "a calculated one from the Alexandria database"}, "values": {"plasma_frequency_eV": 5.35, "rms_fermi_velocity_1e5_m_per_s": 7.99, "resistivity_times_mean_free_path_1e-16_ohm_m2": 14.8, "lowest_plasma_frequency_eV": 5.23, "highest_plasma_frequency_eV": 5.41, "resistivity_times_mean_free_path_along_best_axis_1e-16_ohm_m2": 14.2, "resistivity_times_mean_free_path_along_worst_axis_1e-16_ohm_m2": 16.1}, "ground_state": {"method": "r²SCAN", "program": "dft", "energy_above_hull_meV_per_atom": 0, "magnetic_order": "none"}, "notes_on_the_results": {"notes": ["The plasma frequency is 5.41 eV in the ab plane and 5.23 along c, with a root mean square of 5.35. On their own k-mesh, these sums have 0.23 states per eV and atom at the Fermi level.", "The resistivity times λ is 14.2 × 10⁻¹⁶ Ω m² in the ab plane and 16.1 along c, with a harmonic mean of 14.8."]}, "run_times": {"this_property": ["r²SCAN single point with band energies, 2 runs (8 atoms, 400 k-points): 16 s (bands at 87 k-points) and 19 s (bands at 180 k-points) on 4 vCPUs (AMD EPYC).", "r²SCAN single point with band energies, 3 runs (8 atoms, 400 k-points): from 10 s (bands at 320 k-points) to 17 s (bands at 525 k-points) on 16 vCPUs (AMD EPYC), summing to 37 s.", "BoltzTraP2, band interpolation and Boltzmann transport, 3 runs (8 atoms): from 14 s (7 bands, 87 irreducible k-points) to 18 s (6 bands, 525 irreducible k-points) on 4 vCPUs (AMD EPYC), summing to 47 s.", "Together these used 15 vCPU-minutes."]}}